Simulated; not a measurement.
{"formula": "Sr2ZnReO6", "space_group": "I4/m", "property": "electronic permittivity and Born charges", "method": {"name": "HSE06 perturbation theory, with the ions held, on the structure from r²SCAN, in its magnetic order and averaged over that order's domains", "program": "dft", "known_error": "In our tests of HSE06 on 15 magnetic insulators, beside four in which it gave no value or didn't finish, the electronic permittivity was typically 6% from the measured one, and no crystal's mean error was much over 10%, except in two compounds of Eu, whose values were 20 and 51% too high, but no tested crystal had a moment on a 4d or 5d metal."}, "notes": ["HSE06, or a U, can also open a gap in a crystal that is really a metal, and an insulator's response then doesn't apply to it.", "The indices and the reflectance, at normal incidence, hold well below the gap and above the vibrations, and the polarisability is by Clausius and Mossotti's relation. A single permittivity is a mean over directions, and the single index and the reflectance follow from the mean electronic permittivity. The principal indices are listed lowest first, and the birefringence is their spread.", "Tensors have x along a and y in the plane of a and b, and a Born tensor is that of the atom at its site's listed position, with a row for each direction of the field. An element's sites are numbered in the structure's order.", "The structure's stability wasn't tested in HSE06.", "The remaining notes are on the crystal's structure and ground state.", "Without a U, r²SCAN can turn an insulating oxide or halide with moments into a metal.", "The magnetic orders were compared without spin–orbit coupling, which is strong on Re, and can change which is lowest.", "r²SCAN can give a metal moments that are too large, or that the real one lacks, and can choose the wrong order."], "caution": "Some of these results are doubtful; see the notes after them.", "values": {"electronic_permittivity": 4.68, "refractive_index": 2.16, "principal_refractive_indices": [2.15, 2.15, 2.19], "birefringence": 0.04, "reflectance_below_the_gap": 0.135, "electronic_polarisability_Å3_per_formula_unit": 16.3, "electronic_permittivity_tensor": [[4.62, 0, 0], [0, 4.62, 0], [0, 0, 4.8]], "born_charges_e": [{"site": "Sr", "mean": 2.56, "tensor": [[2.53, -0.08, 0], [0.08, 2.53, 0], [0, 0, 2.63]]}, {"site": "Zn", "mean": 3.21, "tensor": [[3.2, 0.29, 0], [-0.29, 3.2, 0], [0, 0, 3.23]]}, {"site": "Re", "mean": 6.98, "tensor": [[7.17, -0.02, 0], [0.02, 7.17, 0], [0, 0, 6.6]]}, {"site": "O1", "mean": -2.5, "tensor": [[-1.72, -0.05, 0], [0.05, -1.72, 0], [0, 0, -4.07]]}, {"site": "O2", "mean": -2.58, "tensor": [[-3.42, -1.17, 0], [-1.16, -2.57, 0], [0, 0, -1.74]]}]}, "structure": {"cell": {"a": 5.538, "c": 8.071}, "sites": [["Sr", "4d", 0, 0.5, 0.25], ["Zn", "2a", 0, 0, 0], ["Re", "2b", 0, 0, 0.5], ["O", "4e", 0, 0, 0.2596], ["O", "8h", 0.219, 0.3023, 0]], "relaxed_in": "r²SCAN", "starting_structure": "a measured one from the Crystallography Open Database"}, "ground_state": {"method": "r²SCAN", "program": "dft", "energy_above_hull_meV_per_atom": 19, "magnetic_order": "ferromagnetic"}, "notes_on_the_results": {"notes": ["The crystal has no gap in r²SCAN, and a separate run found one of 0.80 eV in HSE06. That gap is without spin–orbit coupling, which could narrow or close it.", "Where the gap without exact exchange is narrow or closed, as it is here, HSE06's electronic permittivity can be far off.", "The remaining notes are on the crystal's structure and ground state.", "A distortion to a lower symmetry strains the crystal by up to 0.4% and shifts atoms by up to 0.01 Å, which is averaged out in the structure that is given."]}, "run_times": {"this_property": ["HSE06 single point (10 atoms, 4×4×4 k-mesh, spin-polarised): 29 s on 16 vCPUs (AMD EPYC).", "HSE06 DFPT permittivity and Born charges with their ground state (10 atoms, 4×4×4 k-mesh, further k-points of its own for the field's response, spin-polarised): 5.0 min on 16 vCPUs (AMD EPYC).", "Together these used 89 vCPU-minutes."]}}